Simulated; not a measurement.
{"formula": "Rb3ScU2Se6", "space_group": "C2/m", "property": "magnetic ground state among collinear orders", "method": {"name": "r²SCAN+rVV10", "program": "dft", "known_error": "On compounds of Ce, Yb and the actinides in our tests, it told rightly whether a magnet has a net moment or is an antiferromagnet in 29 of 41, and gave moments to 30 of 43 that have no magnetic order. Its competing phases and elements may have used any of our builds. Put on one zero, their energies agreed within 0.13 meV per atom in nine of ten, but about one magnetic run in fifty ended in another state."}, "notes": ["The moments are spins alone, and a site's is that within a sphere whose radius is about 0.4 of its atom's shortest bond.", "A partly filled 5f shell has several states in r²SCAN, and a calculation can end in one that is up to 0.1 eV per atom above the lowest, with another gap and another ranking of the magnetic orders.", "The moments on uranium are the spins alone, without the orbital moment, which opposes the spin and is usually as large or larger. The real moments on uranium, and their order, may be quite different, or they may vanish.", "r²SCAN puts the filled 5f levels of uranium too high and the empty ones too low, so the real gap may be much wider than r²SCAN's."], "caution": "Some of these results are doubtful; see the notes after them.", "values": {"magnetic_order": "ferromagnetic", "kind_of_order_is_decided_in_this_method": false, "net_moment_μB_per_formula_unit": 6.0, "magnetisation_T": 0.19, "site_moments_μB": {"Sc": 0.11, "U": 2.64}, "list_of_orders_from_another_structure_or_filling": [{"order": "spins opposed in 1/3 of the U–U pairs at 4.21 Å and none at 8.28 Å", "energy_meV_per_magnetic_atom": -26}, {"order": "spins opposed in 2/3 of the U–U pairs at 4.21 Å and all at 8.28 Å", "energy_meV_per_magnetic_atom": -18.2}, {"order": "spins opposed in 2/3 of the U–U pairs at 4.21 Å and none at 8.28 Å", "energy_meV_per_magnetic_atom": -18.0}, {"order": "spins opposed in 1/3 of the U–U pairs at 4.21 Å and all at 8.28 Å", "energy_meV_per_magnetic_atom": -16.8}, {"order": "spins opposed in all of the U–U pairs at 4.21 Å and all at 8.28 Å", "energy_meV_per_magnetic_atom": -5.5}, {"order": "parallel spins", "energy_meV_per_magnetic_atom": 0}]}, "structure": {"cell": {"a": 7.309, "b": 12.651, "c": 8.27, "beta": 107.16}, "sites": [["Rb", "2a", 0, 0, 0], ["Rb", "4g", 0, 0.3297, 0], ["Sc", "2d", 0, 0.5, 0.5], ["U", "4h", 0, 0.1661, 0.5], ["Se", "4i", 0.2509, 0, 0.6986], ["Se", "8j", 0.2234, 0.3421, 0.6969]], "relaxed_in": "r²SCAN+rVV10", "starting_structure": "a calculated one from the Alexandria database"}, "ground_state": {"method": "r²SCAN+rVV10", "program": "dft", "energy_above_hull_meV_per_atom": 11}, "notes_on_the_results": {"notes": ["By their coarse meshes of k-points, the list's energies can be several meV off.", "The magnetic order is undecided, since an order that lay near or below parallel spins in rougher runs has no final run on this structure. The values are for the lowest that has one.", "This is the lowest state found from 13 collinear starts. The list's distances and energies, per U, are from rougher runs with fewer k-points, on the structure to which parallel spins first relaxed. With the two compared states relaxed and with the full k-points, the best other state lies 13.1 meV per U higher. The list leaves out further states, from −5.1 up.", "Parallel spins gain 40 meV per U by a distortion that changes the crystal's symmetry, to which an opposed order led. Much of that gain may come from another filling of the f orbitals, and not from the atoms' moves.", "Another order, which lay 18.2 meV per U below parallel spins in the rougher runs, has no final run on this state's structure. So their lead may be smaller.", "The list is from before parallel spins gained 40 meV per U, so its differences hold much of that gain, and aren't couplings of the spins.", "Its bands and formation energy have no values with spin–orbit coupling, since the further runs for that didn't find the crystal's gap again, even without the coupling.", "The sizes of their spin moments in μB with the coupling, and in brackets without it, are: U 2.49 (2.66), net 5.77 (6.00) per formula unit."]}}